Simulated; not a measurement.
{"formula": "Mg3Pd4Ag", "space_group": "R-3m", "property": "electric field gradients and quadrupole couplings", "method": {"name": "r²SCAN", "program": "our DFT code", "known_error": "In our tests on 74 crystals, 83 quadrupole couplings of various elements lay typically 10% from the measured ones, and within 25% four times in five, though small ones can be far off."}, "notes": ["The gradients are for atoms at rest. Vzz is the tensor's principal value of largest size. A coupling is the size of eQVzz/h, for the isotope's tabulated quadrupole moment Q (Stone, IAEA, INDC(NDS)-0833, 2021). A site's number counts its element's sites in the structure's order."], "caution": "Some of these results are doubtful; see the notes after them.", "values": {"sites": {"Mg1": {"Vzz_1e21_V_per_m2": -0.11, "asymmetry": 0.0, "Vzz_axis": "along c (towards a neighbouring Pd)", "isotope": "25Mg", "quadrupole_coupling_size_MHz": 0.523, "highest_NQR_line_MHz": 0.157}, "Mg2": {"Vzz_1e21_V_per_m2": 0.12, "asymmetry": 0.0, "Vzz_axis": "along c (towards a neighbouring Pd)", "isotope": "25Mg", "quadrupole_coupling_size_MHz": 0.59, "highest_NQR_line_MHz": 0.177}, "Pd1": {"Vzz_1e21_V_per_m2": 3.05, "asymmetry": 0.0, "isotope": "105Pd", "quadrupole_coupling_size_MHz": 48.7, "highest_NQR_line_MHz": 14.6}, "Pd2": {"Vzz_1e21_V_per_m2": -2.67, "asymmetry": 0.0, "isotope": "105Pd", "quadrupole_coupling_size_MHz": 42.6, "highest_NQR_line_MHz": 12.8}, "Ag": {"Vzz_1e21_V_per_m2": -0.66, "asymmetry": 0.0}}}, "structure": {"cell": {"a": 4.46, "c": 21.892}, "sites": [["Mg", "3a", 0, 0, 0], ["Mg", "6c", 0, 0, 0.2471], ["Pd", "6c", 0, 0, 0.1215], ["Pd", "6c", 0, 0, 0.3726], ["Ag", "3b", 0, 0, 0.5]], "relaxed_in": "r²SCAN", "starting_structure": "a calculated one from the Alexandria database"}, "ground_state": {"method": "r²SCAN", "program": "our DFT code", "energy_above_hull_meV_per_atom": 5, "magnetic_order": "none"}, "notes_on_the_results": {"notes": ["At Mg1, a coarser mesh of k-points changes the gradient by 10%.", "The gradient at Pd1 and Pd2 is what is left of large parts that cancel. In our repeats of gradients over 0.3 × 10²¹ V/m² that passed our other checks, our DFT code's and VASP's sizes differed by over a quarter at 3 of 36 sites of Pd and 12 of 55 of Pt.", "At Pd1, Pd2 and Ag, a coarser mesh of k-points may change the gradient by up to a quarter, or by 0.04 × 10²¹ V/m² where it is small."]}, "run_times": {"this_property": ["Our DFT code, r²SCAN single point with electric field gradients (8 atoms, 2,916 k-points): 17 s on 16 vCPUs (AMD EPYC).", "Our DFT code, r²SCAN single point with electric field gradients (8 atoms, 1,372 k-points): 29 s on 4 vCPUs (AMD EPYC).", "Together these used 6.5 vCPU-minutes."]}}